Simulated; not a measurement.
{"formula": "Sr3MgPtO6", "space_group": "R-3c", "property": "point defect", "of": {"defect": "Li on Mg's site"}, "method": {"name": "r²SCAN supercell at one k-point, searched from several starting structures in PBEsol, relaxed in VASP, given its energies by single points in our DFT code, corrected for its size, and set against HSE06's band edges", "program": "VASP 6.6.1 for the supercells' structures, with our DFT code for their energies, our DFT code for the band edges and the permittivity, and pydefect 0.10.1 for the correction", "known_error": "Twenty-four acceptors' levels were 0.26 eV from measured ones on average, and mostly too deep, and localised holes were up to 0.8 eV too deep; formation energies were 0.5 eV off for Schottky and Frenkel pairs, nearly all in halides, and a like calculation of neutral oxygen vacancies was 0.8 eV off. All those tests but the oxygen vacancies' had VASP's energies for the supercells, and not our DFT code's. The cells weren't relaxed again in our DFT code, which would usually change the energies only slightly. A capture's relaxation and emission peak are more sensitive to that."}, "notes": ["Charges from +1 to −1 were calculated, in a supercell of 66 atoms whose images lie 9.6 Å apart. There, at one mean-value k-point, away from Γ, VASP relaxed eight defect structures with PBEsol, and then, with r²SCAN, the best at each charge that the defect held. A relaxation stops, often at its first step in the second functional, once it is predicted to gain under 4 meV more in the first or 8 meV in the second, and that gain is counted. One that runs out of steps may have up to 50 meV left. The size correction (after Kumagai and Oba) uses a static permittivity of 11.6 to 11.9 by axis.", "Only the nearest neighbours are listed, so longer bonds may be left out. In such a compound of Pt, HSE06's gap may be too wide as well as too narrow, and the levels' depths err with it. The edges' error also passes into the formation energies of charged states, and of those with a shallow or localised carrier.", "The remaining notes are on the crystal's structure and ground state.", "In our tests on compounds of Rh, Ir, Pd, Pt or Au with oxygen or a halogen, the gap in r²SCAN was typically 30 to 50% narrower than HSE06's, which may itself be too wide."], "caution": "Some of these results are doubtful; see the notes after them.", "values": {"host_band_gap_eV": 4.49, "stable_charges": [0, -1], "further_charges_may_be_stable": true, "transition_levels": [{"charges": "0/-1", "above_valence_band_eV": 1.0, "below_conduction_band_eV": 3.49, "kind": "hole localised at the defect"}], "formation_energy_with_fermi_level_at_valence_band_top_eV": {"0": 0.2, "-1": 1.2}, "formation_energy_with_fermi_level_in_mid_gap_eV": -1.05, "growth_for_these_energies": {"favours_the_defect": "most", "chemical_potentials_from_elements_at_0_K_eV": {"Li": -2.44, "Mg": -5.07}, "in_equilibrium_with": ["O₂ gas at 1000 K and 1 bar", "solid Sr₄PtO₆ from the Materials Project", "solid Li₂PtO₃ from the Materials Project", "solid Li₈PtO₆ from the Materials Project"]}, "unpaired_electrons": {"0": 1, "-1": 0}, "capture_of_a_carrier": {"charge_before": 0, "captures": "electron", "zero_phonon_line_eV": 3.49, "relaxation_energy_eV": 0.67, "mean_phonon_energy_meV": 68, "huang_rhys_factor": 9.9, "classical_barrier_to_nonradiative_capture_eV": 2.95, "emission_peak_if_radiative_eV": 2.82, "emission_width_at_300_K_eV": 0.54}}, "structure": {"cell": {"a": 9.637, "c": 11.114}, "sites": [["Sr", "18e", 0.3655, 0, 0.25], ["Mg", "6a", 0, 0, 0.25], ["Pt", "6b", 0, 0, 0], ["O", "36f", 0.0211, 0.1724, 0.3841]], "relaxed_in": "r²SCAN", "starting_structure": "a measured one from the Crystallography Open Database"}, "ground_state": {"method": "r²SCAN", "program": "our DFT code", "energy_above_hull_meV_per_atom": 0, "magnetic_order": "none"}, "notes_on_the_results": {"notes": ["Aligned by the mean electrostatic potential, HSE06's valence-band top lies 0.89 eV below r²SCAN's, and its conduction-band bottom 0.49 eV above r²SCAN's, whose gap is 3.11 eV with the supercell's settings. These values leave out spin–orbit coupling, which narrows the ground state's gap by 0.07 eV. Unless it is said below, a deep level stays put while those edges move, so its depth changes by that edge's shift.", "The formation energies and levels are from single points in our DFT code with r²SCAN, at the same k-point, on the structures that VASP relaxed: the perfect cell's and the defect's at charges of +1, 0 and −1, and also as the trapped hole distorts it. The elements' energies are our DFT code's too, as the chemical potentials are. The structures, the spins, the orbitals that decide which states count and the relaxation that follows a capture are VASP's. So are r²SCAN's own gap and band edges above, and the energy by which the perfect crystal traps a carrier, which therefore compares only roughly with the energies here.", "At the level (0/−1) the hole is localised on a single Pt (one with 6 O neighbours). Its energy is taken from the orbital that it empties, in the distorted cell with that orbital filled, since r²SCAN would spread it out, and moves with the valence-band top from r²SCAN to HSE06. It isn't known whether the defect can turn positive, since no starting structure put a second hole into the first one's distortion.", "At a charge of −1, it has 6 O at 2.20 to 2.32 Å, where Mg had 6 O at 2.16 Å. At a charge of 0 the defect has the localised hole. 52% of its orbital is on one Pt, with 27% in all on two O nearby. The Pt's 6 bonds to O, of 2.04 Å, shorten by between 0.00 and 0.08 Å.", "At a charge of 0 the defect can capture an electron from the conduction-band bottom, which frees 3.49 eV. The atoms then move, by 1.6 amu^½ Å in mass-weighted distance, and give 0.67 eV to phonons, so the emission peaks at 2.82 eV. Of that relaxation, 0.28 eV is the correction for the cell's size, mostly for the ions' polarisation beyond it. The motion and its forces are only those within the cell. By the forces that set off that motion, the phonons' mean energy is 68 meV, and so the Huang–Rhys factor is 9.9. That makes the band 0.50 eV wide at half its height in the cold, and 0.54 eV at 300 K. The two states' parabolas cross 3.0 eV up, which is the classical barrier to capture without light. Any error in HSE06's gap passes into these energies. Stiff modes rule the phonons' mean energy, so the Huang–Rhys factor is a lower bound. The electron is taken from its band's edge, though by this method it first traps itself in this crystal, by 1.21 eV, which would lower the zero-phonon line by as much. In our tests in GaN, this method's emission peaks were 0.15 to 0.9 eV too low.", "By this method a hole also traps itself in the perfect crystal, by 0.37 eV, so no more than the rest of its depth binds it to the defect.", "O₂ is taken as no richer than at 1000 K and 1 bar, and all else is at 0 K. With the Fermi level less than 3.29 eV below the conduction-band bottom its energy is below zero, so it would form until it had pushed the Fermi level back."]}, "run_times": {"this_property": ["Our DFT code, r²SCAN single point (22 atoms, 32 k-points): 12 s on 4 vCPUs (AMD EPYC).", "Our DFT code, HSE06 single point with band energies (22 atoms, 3×3×3 k-mesh, bands at 3 k-points): 65 s on 16 vCPUs (AMD EPYC).", "Our DFT code, r²SCAN single point with band energies (22 atoms, 80 k-points, bands at 4 k-points): 21 s on 4 vCPUs (AMD EPYC).", "Our DFT code, r²SCAN DFPT Γ-point phonons, permittivity and Born charges with their ground state (22 atoms, 32 k-points, further k-points of its own for the field's response): 38 s on 16 vCPUs (AMD EPYC).", "pydefect, finite-size charge corrections, 14 runs: 2 to 5 s each on 4 vCPUs (AMD EPYC), summing to 31 s.", "Our DFT code, r²SCAN single point, 5 runs (66 atoms, 1 k-point): from 35 s to 84 s (spin-polarised) on 4 vCPUs (Intel Xeon), summing to 4.0 min.", "Our DFT code, r²SCAN single point with band energies (22 atoms, 80 k-points, bands at 13 k-points): 19 s on 4 vCPUs (Intel Xeon).", "Its runs, timed or not, include those on the perfect crystal, and any on an element, but not those behind its hull of competing phases."]}}